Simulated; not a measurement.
{"formula": "Rb2KGaAs2", "space_group": "Ibam", "property": "relaxed structure and formation energy", "method": {"name": "r²SCAN+rVV10", "program": "dft"}, "notes": ["A learned potential took the relaxation's first steps, and DFT finished it. No distortion of lower symmetry was looked for, except any that an order of spins or orbitals brings, so the crystal may be unstable against one.", "The hull is built from a list of measured and predicted phases of these elements, in the same method. Most of those were relaxed by a learned potential and then loosely by DFT, which in a few left the potential's cell as it was.", "Our list of phases has no other structure of this formula, so none was compared."], "caution": "Some of these results are doubtful; see the notes after them.", "structure": {"cell": {"a": 7.657, "b": 14.856, "c": 6.785}, "sites": [["Rb", "8j", 0.2269, 0.3254, 0], ["K", "4a", 0, 0, 0.25], ["Ga", "4b", 0.5, 0, 0.25], ["As", "8j", 0.1803, 0.5889, 0]], "relaxed_in": "r²SCAN+rVV10", "before_relaxation": {"source": "a calculated one from the Alexandria database", "space_group": "Ibam", "cell": {"a": 7.946, "b": 15.069, "c": 6.93}, "sites": [["Rb", "8j", 0.2083, 0.3229, 0], ["K", "4a", 0, 0, 0.25], ["Ga", "4b", 0.5, 0, 0.25], ["As", "8j", 0.1808, 0.5862, 0]]}}, "values": {"formation_energy_eV_per_atom": -0.593, "energy_above_hull_meV_per_atom": 0, "cohesive_energy_eV_per_atom": 2.55, "band_gap_eV": 0.89, "gap_is_direct": false, "least_direct_gap_eV": 0.91, "density_g_per_cm3": 3.7, "volume_Å3_per_atom": 32.16, "magnetic_order": "none", "dimensions_of_bonding": 3, "is_polar": false, "nearest_neighbours_Å": {"Ga–As": 2.55, "K–As": 3.26, "Rb–As": 3.37}, "neighbours": {"Rb": "4 As (1 at 3.37, 1 at 3.58 and 2 at 3.64 Å) and 2 Ga at 3.55 Å [RbAs₄, with angles of 77, 111, 124 and 137°; 1 more As at 3.93 Å]", "K": "4 As at 3.26 Å [KAs₄, with angles of 83, 117 and 132°]", "Ga": "4 As at 2.55 Å [GaAs₄ tetrahedron, angles 97 to 118°]", "As": "2 Ga at 2.55 Å (83° apart), 2 K at 3.26 Å and 4 Rb (1 at 3.37, 1 at 3.58 and 2 at 3.64 Å)"}, "shortest_distances_of_other_pairs_Å": {"K–K": 3.39, "Ga–Ga": 3.39, "Rb–K": 3.74, "K–Ga": 3.83}, "lowest_mixture_of_other_formulas": [{"formula": "Rb6GaAs3", "space_group": "P2_1/m", "share_of_atoms": 0.556, "formation_energy_eV_per_atom": -0.564, "structure_is_by_analogy": true}, {"formula": "K3Ga2As3", "space_group": "Cmce", "share_of_atoms": 0.444, "formation_energy_eV_per_atom": -0.608, "structure_is_by_analogy": true}], "energy_above_that_mixture_meV_per_atom": -10}, "notes_on_the_results": {"notes": ["Through its 4 As, Ga shares edges with 2 Ga. That count leaves out Rb and K.", "The formation energy is relative to bcc Rb, bcc K, α-Ga and grey As.", "The relaxed crystal is itself among the listed phases, one from Alexandria.", "No moments survive from a start with parallel spins.", "The band gap is indirect, from a point near k = (0, 0.44, 0) to Γ. At their nearest, the two edges' k-points lie 0.19 Å⁻¹ apart. The least direct gap lies at Γ. Here k is in the reciprocal axes of the conventional cell.", "At its size, the gap in r²SCAN+rVV10 is typically 20 to 40% too narrow, by our tests, and can be under half the real one."], "on_the_method": {"known_error": "On compounds with a large volume per atom in our tests, it missed measured formation enthalpies by 0.06 eV per atom and volumes by 1.7% on average. Its competing phases and elements may have used any of our builds. Put on one zero, their energies agreed within 0.13 meV per atom in nine of ten, but about one magnetic run in fifty ended in another state."}}, "run_times": {"relaxation_and_ground_state": ["The learned potential PET-MAD, first guess at the structure, which DFT may not use (12 atoms): 15 s on 4 vCPUs (AMD EPYC).", "r²SCAN+rVV10 single point, 2 runs (12 atoms): 29 s (96 k-points) and 33 s (32 k-points, spin-polarised) on 4 vCPUs (Intel Xeon).", "r²SCAN+rVV10 relaxation (12 atoms, 48 k-points, 6 steps): 13 s on 16 vCPUs (AMD EPYC).", "r²SCAN+rVV10 single point with band energies, 2 runs (12 atoms, 72 k-points): 6 s (bands at 17 k-points) and 13 s (bands at 80 k-points) on 16 vCPUs (AMD EPYC).", "Together these used 14 vCPU-minutes."]}}